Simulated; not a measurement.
{"formula": "BeGeN2", "space_group": "I-42d", "property": "surface energy and band edges", "of": {"face": "(1 1 0)", "termination": "BeGeN2, with BeGeN2 at 1.48 Å beneath it as cut"}, "method": {"name": "r²SCAN on a slab, with HSE06 for the band edges that are marked so", "program": "dft", "known_error": "In our tests on ten faces, ionisation energies were on average 0.4 eV off in HSE06 and 0.8 in r²SCAN, and up to 1.1 and 1.7 too low (MgO), and seven faces' affinities 0.3 and 0.4 eV off on average, and up to 0.9 and 1.2; the surface energy is untested."}, "notes": ["The band edges are the crystal's own, and leave out the face's states in the gap.", "The cut breaks 8.0 Be–N (1.77 Å) and 8.0 Ge–N (1.86 Å) bonds per nm², for the two new faces together.", "The slab is bare and stoichiometric. A learned potential (PET-OMat) chose its cut and starting positions, from which r²SCAN relaxed it, with its middle held. A reconstruction may have been missed.", "The remaining notes are on the crystal's structure and ground state.", "The gap in r²SCAN is typically 20 to 30% too narrow, by our tests."], "caution": "Some of these results are doubtful; see the notes after them.", "structure": {"cell": {"a": 4.177, "c": 8.429}, "sites": [["Be", "4a", 0, 0, 0], ["Ge", "4b", 0, 0, 0.5], ["N", "8d", 0.2321, 0.25, 0.125]], "relaxed_in": "r²SCAN", "starting_structure": "a calculated one from the Alexandria database", "slab": {"atoms": 48, "thickness_A": 17.7, "surface_cell": {"a": 5.15, "b": 5.15, "gamma": 110.0}}}, "values": {"surface_energy_J_per_m2": 2.32, "ionisation_energy_eV": 6.56, "electron_affinity_eV": 2.76, "ionisation_energy_hse06_eV": 7.02, "electron_affinity_hse06_eV": 2.56, "gap_at_face_eV": 2.48, "filled_surface_states_above_valence_top_eV": 0.37, "empty_surface_states_below_conduction_bottom_eV": 0.94, "tensile_surface_stress_averaged_over_directions_N_per_m": -0.4, "outer_atoms_move_out_from_slab_middle_A": {"N": 0.0, "Be": -0.22, "Ge": -0.18}}, "ground_state": {"method": "r²SCAN", "program": "dft", "energy_above_hull_meV_per_atom": 0, "magnetic_order": "none"}, "notes_on_the_results": {"notes": ["The face's states suggest that broken Ge–N bonds are left dangling, and a face that rebonds can have a far lower energy and other band edges."]}, "run_times": {"this_property": ["The learned potential PET-OMat, first guess at the structure, which DFT may not use (8 atoms): 7 s on 4 vCPUs (Intel Xeon).", "The learned potential PET-OMat, screening and relaxations of candidate slabs, 4 runs (at most 128 atoms): from 34 s (1 face) to 4.2 min (13 faces) on 16 vCPUs, summing to 7.7 min.", "r²SCAN relaxation in a fixed cell, 5 runs (cell with vacuum): from 9 s (32 atoms, 16 k-points, 5 steps) to 66 s (80 atoms, 36 k-points, 5 steps) on 16 vCPUs, summing to 2.8 min.", "r²SCAN single point, 10 runs: from 4 s (8 atoms, 144 k-points) to 58 s (8 atoms, 2,970 k-points) on 4 vCPUs, summing to 4.2 min.", "r²SCAN single point, 14 runs: from 9 s (48 atoms, 16 k-points, cell with vacuum) to 2.6 min (80 atoms, 78 k-points, cell with vacuum) on 16 vCPUs, summing to 12 min.", "r²SCAN single point with band energies, 2 runs (cell with vacuum): 24 s (48 atoms, 16 k-points, bands at 38 k-points) and 99 s (80 atoms, 78 k-points, bands at 21 k-points) on 16 vCPUs (AMD EPYC).", "r²SCAN single point with band energies, 2 runs (8 atoms, bands at 1 k-point): 3 s (75 k-points) and 9 s (5×5×5 k-mesh) on 4 vCPUs.", "HSE06 single point with band energies (8 atoms, 75 k-points, bands at 1 k-point): 7 s on 16 vCPUs (AMD EPYC).", "HSE06 single point, 2 runs (cell with vacuum): 21 s (32 atoms, 9 k-points) and 76 s (48 atoms, 15 k-points) on 16 vCPUs (AMD EPYC).", "Together these used 7.3 vCPU-hours.", "These runs were for 6 cuts of its faces together."]}}